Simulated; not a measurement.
{"formula": "Cs2BeCrS4", "space_group": "Fddd", "property": "effective masses", "method": {"name": "r²SCAN+rVV10 without spin–orbit coupling or phonons, as the bare bands' conductivity masses, averaged over each edge's carriers at 300 K", "program": "The DFT code and BoltzTraP2 26.3.1"}, "notes": ["A carrier's mass is the harmonic mean over directions.", "The distance to the next band is the least at one k-point, among the states within 0.1 eV of the edge.", "The masses are averaged over magnetic domains.", "The moments are held in their order, which a real crystal may have lost at 300 K. Another order, even of nearly the same energy, can halve or double a heavy mass.", "Values are capped at 50 mₑ. A heavier mass is only rough, and the interpolation's noise can make it far too light.", "The remaining notes are on the crystal's structure and ground state.", "Without a U, the gap in r²SCAN+rVV10 of a compound with moments on an open d shell can be several times too narrow.", "r²SCAN+rVV10 can choose the wrong magnetic order, or give one to a crystal that really has none."], "caution": "Some of these results are doubtful; see the notes after them.", "structure": {"origin_choice": 2, "cell": {"a": 5.477, "b": 13.528, "c": 24.367}, "sites": [["Cs", "16g", 0.125, 0.125, 0.4486], ["Be", "8a", 0.125, 0.125, 0.125], ["Cr", "8b", 0.125, 0.125, 0.625], ["S", "32h", 0.1194, 0.2888, 0.3264]], "relaxed_in": "r²SCAN+rVV10", "starting_structure": "a calculated one from the Alexandria database"}, "values": {"electron_mass_mₑ": 9.5, "electron_masses_by_direction_mₑ": {"along a": 4.5, "along b": 11, "along c": "over 50"}, "electron_density_of_states_mass_mₑ": 14, "effective_density_of_conduction_states_at_300_K_per_cm3": 1.3e+21, "distance_to_the_next_conduction_band_of_its_spin_eV": 0.0, "hole_mass_mₑ": 7.5, "hole_masses_by_direction_mₑ": {"along a": 2.9, "along c": 32, "along b": "over 50"}, "hole_density_of_states_mass_mₑ": 7.5, "effective_density_of_valence_states_at_300_K_per_cm3": 5.1e+20, "distance_to_the_next_valence_band_of_its_spin_eV": 0.02}, "ground_state": {"method": "r²SCAN+rVV10", "program": "dft", "energy_above_hull_meV_per_atom": 17, "magnetic_order": "antiferromagnetic"}, "notes_on_the_results": {"notes": ["Electrons: 4.49 mₑ along a, 11.3 along b and 200 along c, with a harmonic mean of 9.48. Their density-of-states mass, with all bands and valleys, is 13.9 mₑ. Two bands of one spin meet at the edge, to within 5 meV.", "Holes: 2.87 mₑ along a, 31.8 along c and 53 along b, with a harmonic mean of 7.53. Their density-of-states mass, with all bands and valleys, is 7.46 mₑ. At the edge's own wavevector, the next band of its spin lies 0.09 eV lower. Among the states within 0.1 eV of the edge, that vertical distance falls to about 0.02 eV.", "The gap of these bands, 1.13 eV, is well under HSE06's, 2.23, but HSE06 can overstate the gaps of such compounds, so either may be the nearer.", "The magnetic cell is twice as large as the crystal's primitive cell. That folds the bands, so the next band can be the same one, brought from another wavevector."], "on_the_method": {"known_error": "We have no test on magnets or on bands as narrow as its electrons' and holes', whose masses depend strongly on the functional, and whose real carriers often hop as small polarons."}}, "run_times": {"this_property": ["r²SCAN+rVV10 single point with band energies, 6 runs (32 atoms, 60 k-points, spin-polarised): from 60 s (bands at 56 k-points) to 3.3 min (bands at 320 k-points) on 16 vCPUs, summing to 12 min.", "BoltzTraP2, band interpolation and Boltzmann transport (32 atoms, 18 bands, 335 irreducible k-points): 7 s on 4 vCPUs (AMD EPYC).", "Together these used 3.1 vCPU-hours."]}}